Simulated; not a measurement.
{"material": "amorphous Zr₄₂Te₅₈ oxide", "nominal_atomic_percent": {"O": 66.67, "Te": 19.33, "Zr": 14.0}, "how_its_cells_were_made": "The learned potential PET-MAD-S 1.6 cooled 6 melts of about 100 atoms (starting temperature 3300 to 3800 K) at 73 to 83 K/ps, with its pressure corrected to DFT's, to 45% of their starting temperature, and then to 300 K in a few ps. VASP, in r²SCAN+rVV10 without spin, then relaxed each glass's atoms and volume at 0 K. Springs kept the hot anions from pairing. So fast a quench leaves more disorder than a real glass has, and the composition may really crystallise or unmix.", "cell": "Number 2 of 6. One cell's values scatter about the glass's.", "atoms_in_the_cell": {"O": 66, "Te": 19, "Zr": 14}, "structure": {"method": "A learned potential's quench, last relaxed in r²SCAN+rVV10 by our DFT code.", "cubic_cell_side_angstrom": 11.594, "positions_angstrom": {"O": [[6.47, 5.11, 3.66], [5.83, 8.88, 3.68], [9.57, 5.96, 3.03], [9.01, 8.69, 2.99], [4.75, 5.11, 9.81], [10.42, 5.45, 9.49], [0.05, 5.6, 7.09], [11.56, 3.19, 10.43], [6.39, 0.39, 5.92], [0.57, 5.77, 0.2], [0.19, 9.06, 0.04], [2.4, 4.44, 2.23], [9.97, 7.49, 5.81], [3.35, 7.28, 10.59], [8.76, 3.28, 2.78], [11.57, 7.5, 3.46], [8.58, 1.15, 4.54], [4.67, 3.1, 3.13], [10.39, 9.57, 7.92], [6.85, 4.39, 6.55], [1.54, 5.51, 4.96], [3.81, 3.65, 7.47], [2.17, 1.01, 5.31], [1.0, 3.14, 6.68], [10.53, 1.16, 2.84], [3.14, 6.84, 7.23], [6.44, 3.77, 0.99], [2.77, 9.4, 8.36], [2.77, 10.89, 11.28], [7.63, 9.18, 0.14], [8.96, 11.54, 7.16], [10.97, 1.74, 8.05], [3.93, 0.17, 7.44], [7.75, 10.92, 9.77], [2.27, 7.99, 1.47], [7.57, 6.84, 1.52], [7.58, 10.82, 2.13], [2.55, 1.69, 9.33], [1.77, 4.55, 8.79], [9.32, 3.7, 7.8], [8.87, 4.73, 0.21], [0.73, 10.98, 9.89], [0.87, 7.46, 9.33], [4.99, 8.53, 1.25], [10.59, 10.36, 4.77], [7.62, 5.82, 9.46], [3.28, 10.46, 2.3], [3.38, 1.51, 1.32], [9.44, 4.78, 5.36], [4.85, 11.35, 9.91], [5.9, 8.51, 9.21], [4.9, 8.71, 6.58], [6.76, 1.33, 8.35], [11.58, 4.16, 3.51], [3.94, 4.82, 5.06], [0.77, 8.12, 6.68], [0.99, 11.5, 7.5], [8.03, 10.19, 4.8], [7.3, 1.3, 0.14], [2.51, 3.76, 11.39], [10.06, 10.57, 1.37], [7.4, 8.69, 6.77], [4.43, 5.56, 0.93], [4.92, 2.62, 10.91], [10.12, 11.44, 10.69], [4.31, 10.9, 4.88]], "Te": [[3.64, 8.58, 2.57], [11.18, 7.35, 8.0], [0.72, 3.89, 0.4], [4.12, 11.47, 0.84], [6.24, 11.03, 8.71], [4.05, 0.93, 5.77], [9.91, 2.5, 3.99], [2.68, 8.61, 6.7], [8.47, 5.16, 6.98], [5.02, 6.53, 11.01], [6.08, 7.6, 7.65], [5.52, 3.86, 4.68], [9.04, 6.17, 10.59], [0.51, 1.3, 6.31], [0.1, 10.92, 0.21], [7.84, 1.39, 6.63], [10.23, 7.52, 2.16], [1.85, 3.91, 3.92], [6.82, 2.88, 10.92]], "Zr": [[7.03, 8.74, 1.96], [11.35, 3.81, 8.49], [8.29, 11.01, 0.17], [9.45, 9.42, 6.06], [3.43, 3.44, 9.41], [1.51, 7.49, 11.24], [2.72, 11.34, 9.18], [2.47, 4.97, 6.89], [4.17, 3.56, 1.25], [7.83, 4.97, 2.12], [9.33, 11.01, 3.34], [11.0, 6.02, 4.84], [10.68, 11.38, 8.69], [6.12, 9.91, 5.29]]}}, "density": {"method": "The volume that VASP's r²SCAN+rVV10 gave after the learned potential's quench.", "known_error": "It was 4% from the measured density (root mean square) in 45 oxide glasses and dense films.", "g_per_cm3": 5.07}, "thermal_conductivity": {"method": "Calculated by the harmonic theory of Allen and Feldman, in r²SCAN+rVV10 without spin, by our plane-wave PAW DFT code. That relaxed the cell's atoms again at its volume, to 0.003 eV/Å, and found its force constants by perturbation theory, at 500 eV and Γ. They were interpolated to 4×4×4 wavevectors, with the long-ranged forces of the Born charges. A mode's diffusivity sums its couplings to the others by the heat flux, and we gave that sum's delta function a Gaussian's standard deviation of 0.99 meV, which is four spacings of the lower half of the modes. The modes have Bose–Einstein statistics, and the structure is frozen at every temperature. Anharmonicity, the long free paths of sound waves, any electrons' heat and a film's interfaces are left out.", "known_error": "It usually reads low, and it failed its check on films. For about 55 bulk oxide glasses at room temperature, it gave a median 0.8 of the measured value, and 0.65 to 1.1 for eight in ten. About a quarter of those were measured as diffusivities, which we multiplied by our own heat capacities. For 19 oxide and nitride films the median was 0.8 too, but that range was 0.5 to 1.6, and it predicted the changes between one laboratory's films no better than assuming none. In–Zn and In–Ga–Zn oxides read 0.45 to 0.75, and no oxide of Hf or Zr could be checked. Other temperatures are nearly unchecked, and the cold values can be much lower still, as Si₃N₄'s was at 100 K.", "at_300_k_w_per_m_k": 0.555, "along_x_y_and_z_at_300_k_w_per_m_k": [0.546, 0.569, 0.551], "by_temperature_w_per_m_k": {"100 K": 0.313, "150 K": 0.406, "200 K": 0.472, "250 K": 0.52, "300 K": 0.555, "400 K": 0.601, "500 K": 0.627, "600 K": 0.643}}, "dielectric_response": {"method": "Perturbation theory in r²SCAN+rVV10 by our DFT code, on a shifted 2×2×2 mesh, with the ions' part from the harmonic modes at Γ. One soft mode can dominate that part in a cell.", "known_error": "These weren't themselves checked against measurements. In 356 oxide cells both constants were a median 2% above those of a method in VASP, whose static constant erred by about 25% against measured oxides. That one was 1.6 to 1.8 times too high for five of nine films with much La or Zr, and only 0.4 to 0.6 of the four highest measured constants, those of Nb₂O₅, SrTa₂O₆, LaLuO₃ and a bismuth borate.", "electronic_dielectric_constant": 4.17, "static_dielectric_constant": 16.5, "mean_born_charges_e": {"O": -2.23, "Te": 3.89, "Zr": 5.24}}, "run_times": ["r²SCAN+rVV10 relaxation, perturbation theory with a field and Allen–Feldman sums in our DFT code (99 atoms): 801 s on 16 vCPUs (AMD EPYC)."]}